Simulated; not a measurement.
{"material": "amorphous SiO₂/largely crystalline HfO₂ with an oxide layer of 50% Pm and 50% Zr, at 3.6×10¹⁴ cations/cm²", "family": "thinner and thicker dipole layers between amorphous silica and largely crystalline hafnia", "design": {"dopant": "Pm", "codopant": "Zr", "share": 50, "cations": 4}, "added_cations_1e14_per_cm2": {"Pm": 1.81, "Zr": 1.81}, "method": "Learned potentials made this structure. NEP89 quenched the two films, and PET-MAD relaxed them, and then, with every mass set to 25 u, melted the middle of the stack at 5000 K, held it at 3200 K for 4.5 ps, cooled it to 1400 K in 9 ps and then to 100 K, and relaxed it. r²SCAN in our DFT code at 500 eV (PAW, Γ point, dipole correction) then relaxed it for up to 12 steps, towards 0.12 eV/Å. Atoms tagged 0 stayed where the potentials put them, and those tagged 2 moved as one body. The undoped stacks' and crystalline oxides' values were calculated beforehand in our DFT code, with the same PAW files. A threshold shift is the vacuum step of a blank, which is the same stack with a layer of HfO₂, less this stack's. The learned potential is poor for open 4f shells, so it melted La in place of Pm, and only the DFT relaxation tells the two apart. There Pm is trivalent, with its 4f electrons held in the core, so their levels are left out of the gap. The blank's layer has as many cations as this one. What HSE06 adds to the blank is taken from a blank with eight. No cell was tested for whether bonds still join the silica to the hafnia.", "check_against_measurements": "At this dose the method failed its check. With La, Al and Y, mean shifts from the blank were 0.165 V off, where predicting no shift gives 0.166, though the three came out in the measured order. From the stack with no layer, which wasn't the check's zero, they were 0.05 V off. The measured values were interpolated or scaled from other doses, and the other elements and quantities are unchecked at this one. No measured shift was compared for Pm. No measured shift was compared for Zr.", "limits": "There is no silicon channel, gate metal or fixed charge, and the layer was put at the interface by hand. The potentials have no explicit long-range electrostatics. PET-MAD's energies favour large dipoles more than r²SCAN's do, so it probably exaggerates differences between layers. The slab's free faces can set its gap. The melt's height is fixed by an assumed volume for each oxide, which the added thickness mostly repeats.", "note": "This is one small glass. Its step scatters from glass to glass by 0.6 to 1.2 V, depending on the layer, so only the mean of many is a prediction. A state's shares are as our DFT code divides it among the atoms, and another division would give other shares.", "caution": "Some of these results are doubtful; see the notes after them.", "zero_of_the_shifts": "The blank only adds HfO₂ to HfO₂, which should shift nothing, yet its vacuum step lies 0.21 ± 0.05 V from that of the stack with no layer, for an unknown cause. So the zero of these shifts is unsure by about that much, and those from the blank were mostly more negative than the measured ones.", "threshold_shift_of_all_cells_V": {"mean": -0.258, "standard_error": 0.069, "cells": 127, "mean_from_the_stack_with_no_layer": -0.045}, "r2SCAN": {"vacuum_step_hafnia_less_silica_eV": -1.446, "slab_gap_eV": 4.072, "highest_filled_state_shares": {"O": 0.96, "Si": 0.0, "Hf": 0.03, "Pm": 0.0, "Zr": 0.0}, "lowest_empty_state_shares": {"O": 0.37, "Si": 0.0, "Hf": 0.61, "Pm": 0.0, "Zr": 0.02}, "threshold_shift_V": 0.527, "largest_force_left_eV_per_angstrom": 0.788, "dopants": {"Pm": {"effective_coordination_number": 4.82, "oxygen_bond_angstrom": 2.345, "share_of_its_oxygens_on_Si": 0.44, "share_of_its_oxygens_on_Hf": 0.56}, "Zr": {"effective_coordination_number": 4.97, "oxygen_bond_angstrom": 2.065, "share_of_its_oxygens_on_Si": 0.4, "share_of_its_oxygens_on_Hf": 0.6}}, "Si_O_Si_bridges": 43, "oxygens_on_one_Si": 10, "O_O_bonds": 0}, "structure_from_the_learned_potentials": {"cell_angstrom": [10.5, 10.5, 28.0], "elements": "O Si O Si O O O O O O Si O Si O O O O Si O Si O O O Si O O Si O O O O Si Si Si O O Si O Si O O O O O O O Si Si Si O Si O Si Si O Si O O O O Si O Si Si O O O O O O Si O O Hf O O Hf Hf Hf Hf O Hf O O Hf O Hf Hf Hf Hf O Hf O O O Hf O O Hf Hf O O O O O O O O O O O Hf Hf O O O O O Hf O Hf Hf O Hf Hf O O O Hf O O O O O O O Hf O O O O O O O O O Pm Zr Zr O O O O O Pm", "tags": "01110011101001001010010001100110000011100011000111010000011110111111101121121222211212222111122112211222212212121121222121121112222112111112121111111111111", "positions_angstrom": [[3.092, 1.121, 7.648], [6.703, 9.006, 11.155], [5.392, 5.604, 9.761], [4.029, 8.33, 12.313], [2.183, 6.984, 5.857], [3.866, 6.94, 7.897], [1.834, 2.358, 9.507], [10.038, 6.792, 10.604], [8.15, 0.99, 15.555], [9.058, 6.115, 8.566], [1.451, 9.959, 11.374], [5.565, 9.463, 7.49], [1.804, 0.98, 8.613], [0.698, 4.683, 9.558], [3.583, 2.873, 5.834], [0.832, 9.074, 6.495], [8.434, 1.773, 10.643], [8.568, 6.41, 7.056], [1.686, 10.32, 9.782], [7.041, 9.083, 8.051], [3.903, 4.361, 8.131], [6.674, 0.075, 11.633], [1.005, 6.893, 8.168], [4.42, 4.039, 6.617], [9.868, 6.897, 6.166], [3.785, 6.662, 12.576], [8.403, 10.172, 14.575], [9.535, 0.22, 5.487], [8.294, 2.97, 8.116], [10.17, 8.386, 18.177], [1.077, 0.725, 12.277], [8.001, 0.454, 6.02], [0.483, 0.132, 6.222], [3.167, 1.306, 6.043], [6.786, 10.088, 5.282], [8.024, 4.979, 6.433], [1.441, 3.573, 10.475], [2.794, 9.213, 11.873], [6.307, 4.586, 10.662], [7.524, 7.674, 7.297], [7.779, 2.079, 5.841], [0.487, 0.898, 7.669], [7.15, 8.963, 9.614], [5.337, 5.379, 15.268], [7.997, 10.326, 7.549], [5.934, 3.531, 6.823], [3.774, 6.914, 6.253], [7.809, 2.981, 9.714], [1.008, 2.198, 12.975], [0.315, 8.867, 11.742], [7.532, 3.424, 6.765], [2.752, 4.25, 11.284], [3.947, 5.738, 9.004], [5.308, 9.598, 5.892], [4.627, 8.132, 5.541], [0.841, 7.464, 6.644], [4.285, 0.281, 5.475], [4.468, 8.651, 13.828], [5.151, 8.504, 11.201], [6.165, 3.039, 10.004], [7.813, 1.15, 12.052], [4.343, 5.45, 5.789], [0.007, 6.115, 9.23], [2.715, 5.848, 11.597], [7.961, 4.496, 10.37], [1.356, 6.344, 12.267], [0.522, 3.139, 11.718], [2.926, 6.391, 10.091], [7.382, 2.391, 13.015], [1.712, 0.873, 5.41], [0.054, 7.298, 12.014], [8.787, 0.3, 13.09], [3.858, 3.12, 20.711], [6.563, 8.064, 17.64], [10.323, 1.239, 18.369], [9.059, 8.366, 22.666], [1.69, 4.985, 17.078], [10.356, 3.115, 22.294], [2.444, 8.368, 21.193], [5.108, 3.116, 22.296], [6.579, 10.116, 20.904], [5.199, 9.86, 15.363], [5.659, 6.072, 18.043], [9.108, 6.615, 20.708], [9.292, 6.496, 18.386], [9.058, 1.368, 22.666], [10.355, 6.615, 22.294], [10.357, 10.115, 22.295], [7.692, 1.366, 21.19], [8.507, 2.775, 14.609], [2.246, 8.79, 19.081], [3.805, 2.886, 18.544], [7.721, 1.614, 19.026], [9.108, 10.114, 20.709], [3.81, 8.369, 22.669], [6.801, 4.88, 16.728], [8.097, 3.108, 16.85], [3.809, 4.872, 22.67], [2.443, 4.869, 21.194], [3.968, 6.731, 18.663], [10.359, 2.517, 14.096], [1.0, 4.866, 22.716], [3.809, 1.369, 22.668], [9.059, 4.867, 22.667], [1.33, 6.618, 20.905], [7.062, 9.278, 14.547], [9.109, 3.116, 20.708], [6.252, 8.365, 22.714], [7.887, 4.656, 14.905], [6.581, 3.115, 20.905], [2.664, 3.179, 16.951], [5.107, 10.115, 22.295], [0.312, 9.969, 19.012], [7.843, 8.02, 19.123], [6.251, 1.365, 22.717], [8.021, 4.849, 18.911], [1.33, 3.116, 20.907], [1.33, 10.118, 20.906], [7.694, 4.866, 21.19], [5.458, 1.376, 15.473], [2.442, 1.367, 21.194], [9.261, 2.968, 18.603], [7.921, 6.689, 16.836], [7.692, 8.366, 21.191], [3.782, 10.135, 18.494], [0.086, 4.544, 18.367], [5.483, 3.401, 17.362], [3.858, 10.117, 20.71], [5.106, 6.615, 22.294], [6.579, 6.615, 20.904], [3.859, 6.619, 20.71], [9.645, 9.359, 15.204], [6.448, 9.99, 17.1], [1.001, 8.366, 22.718], [5.13, 7.882, 16.127], [2.546, 1.259, 19.097], [6.646, 1.53, 17.265], [2.909, 4.868, 18.97], [2.803, 6.704, 17.088], [1.001, 1.365, 22.718], [2.498, 5.135, 15.16], [6.251, 4.865, 22.716], [4.951, 8.479, 18.864], [1.928, 7.931, 14.749], [3.584, 10.074, 16.569], [5.033, 1.253, 18.544], [4.037, 3.258, 14.858], [0.095, 7.643, 15.148], [3.617, 6.858, 15.123], [0.058, 6.245, 16.594], [2.451, 2.462, 13.596], [7.583, 8.007, 12.002], [6.067, 4.936, 12.198], [9.723, 7.026, 13.398], [7.076, 6.471, 13.532]]}, "structure_after_r2SCAN": {"cell_angstrom": [10.5, 10.5, 28.0], "elements": "O Si O Si O O O O O O Si O Si O O O O Si O Si O O O Si O O Si O O O O Si Si Si O O Si O Si O O O O O O O Si Si Si O Si O Si Si O Si O O O O Si O Si Si O O O O O O Si O O Hf O O Hf Hf Hf Hf O Hf O O Hf O Hf Hf Hf Hf O Hf O O O Hf O O Hf Hf O O O O O O O O O O O Hf Hf O O O O O Hf O Hf Hf O Hf Hf O O O Hf O O O O O O O Hf O O O O O O O O O Pm Zr Zr O O O O O Pm", "tags": "01110011101001001010010001100110000011100011000111010000011110111111101121121222211212222111122112211222212212121121222121121112222112111112121111111111111", "positions_angstrom": [[3.092, 1.121, 7.648], [6.766, 8.963, 11.105], [5.344, 5.476, 9.828], [4.203, 8.364, 12.113], [2.183, 6.984, 5.857], [3.866, 6.94, 7.897], [1.839, 2.346, 9.5], [10.038, 6.644, 10.678], [8.552, 0.935, 15.313], [9.058, 6.115, 8.566], [1.57, 9.906, 11.28], [5.565, 9.463, 7.49], [1.804, 0.98, 8.613], [0.698, 4.654, 9.547], [3.583, 2.873, 5.834], [0.832, 9.074, 6.495], [8.497, 1.656, 10.496], [8.568, 6.41, 7.056], [1.754, 10.276, 9.704], [7.041, 9.083, 8.051], [3.903, 4.361, 8.131], [6.777, 0.019, 11.672], [1.005, 6.893, 8.168], [4.42, 4.039, 6.617], [9.868, 6.897, 6.166], [4.006, 6.704, 12.391], [8.771, 10.043, 14.447], [9.535, 0.22, 5.487], [8.294, 2.97, 8.116], [11.17, 8.459, 17.393], [1.265, 0.662, 12.206], [8.001, 0.454, 6.02], [0.483, 0.132, 6.222], [3.167, 1.306, 6.043], [6.786, 10.088, 5.282], [8.024, 4.979, 6.433], [1.519, 3.588, 10.454], [2.898, 9.171, 11.78], [6.047, 4.24, 10.628], [7.524, 7.674, 7.297], [7.779, 2.079, 5.841], [0.487, 0.898, 7.669], [7.328, 8.982, 9.597], [6.112, 5.603, 14.74], [7.997, 10.326, 7.549], [5.934, 3.531, 6.823], [3.774, 6.914, 6.253], [7.778, 2.862, 9.672], [1.501, 2.114, 12.899], [0.427, 8.812, 11.572], [7.532, 3.424, 6.765], [2.882, 4.286, 11.13], [3.947, 5.738, 9.004], [5.308, 9.598, 5.892], [4.627, 8.132, 5.541], [0.841, 7.464, 6.644], [4.285, 0.281, 5.475], [4.811, 8.76, 13.555], [5.198, 8.58, 10.894], [6.116, 2.792, 9.82], [8.002, 1.046, 11.961], [4.343, 5.45, 5.789], [0.015, 6.099, 9.231], [2.848, 5.868, 11.54], [7.741, 4.342, 10.491], [1.506, 6.323, 12.246], [0.756, 3.12, 11.792], [2.935, 6.459, 10.045], [7.817, 2.368, 12.882], [1.712, 0.873, 5.41], [0.2, 7.274, 11.997], [8.976, 0.121, 12.908], [4.588, 3.111, 20.156], [7.252, 8.122, 16.942], [11.134, 1.182, 17.761], [9.789, 8.357, 22.111], [2.369, 4.847, 16.615], [11.085, 3.106, 21.739], [3.174, 8.358, 20.638], [5.837, 3.106, 21.741], [7.309, 10.106, 20.349], [5.416, 10.007, 15.097], [6.43, 6.181, 17.443], [9.838, 6.605, 20.153], [9.946, 6.642, 17.955], [9.788, 1.359, 22.111], [11.085, 6.606, 21.739], [11.087, 10.105, 21.74], [8.422, 1.356, 20.635], [9.138, 2.685, 14.374], [3.287, 8.631, 18.548], [4.473, 2.926, 18.002], [8.471, 1.566, 18.503], [9.837, 10.105, 20.154], [4.54, 8.359, 22.114], [7.574, 4.957, 16.291], [8.808, 3.114, 16.415], [4.539, 4.863, 22.115], [3.173, 4.859, 20.639], [4.683, 6.88, 18.087], [11.032, 2.349, 14.188], [1.73, 4.856, 22.161], [4.539, 1.36, 22.114], [9.789, 4.858, 22.112], [2.06, 6.608, 20.35], [7.481, 9.112, 14.814], [9.839, 3.107, 20.153], [6.982, 8.356, 22.159], [8.572, 4.584, 14.447], [7.311, 3.106, 20.35], [3.424, 3.109, 16.368], [5.837, 10.106, 21.74], [1.621, 10.054, 18.091], [8.609, 8.118, 18.461], [6.981, 1.356, 22.162], [8.808, 4.92, 18.303], [2.06, 3.107, 20.352], [2.06, 10.108, 20.351], [8.424, 4.856, 20.636], [5.888, 1.445, 15.036], [3.172, 1.358, 20.639], [10.08, 2.858, 18.084], [8.694, 6.795, 16.257], [8.422, 8.357, 20.636], [4.89, 10.129, 18.132], [1.009, 4.21, 17.955], [6.197, 3.487, 16.869], [4.588, 10.108, 20.155], [5.836, 6.606, 21.739], [7.309, 6.606, 20.348], [4.589, 6.609, 20.155], [10.153, 9.439, 14.962], [6.608, 10.148, 16.873], [1.731, 8.357, 22.163], [5.284, 8.021, 16.064], [3.259, 1.15, 18.553], [7.253, 1.642, 16.919], [3.684, 4.847, 18.427], [3.332, 6.597, 16.661], [1.731, 1.356, 22.163], [3.192, 5.084, 14.642], [6.981, 4.855, 22.161], [5.924, 8.414, 18.572], [2.328, 7.883, 14.503], [3.923, 10.289, 16.366], [5.792, 1.447, 18.339], [4.7, 3.341, 14.232], [0.527, 7.665, 15.095], [4.095, 6.883, 14.745], [0.653, 6.023, 16.279], [3.041, 2.326, 13.219], [7.456, 7.875, 12.019], [5.746, 4.372, 12.174], [9.896, 7.071, 13.372], [7.527, 5.865, 12.92]]}, "notes_on_the_results": {"known_limit": "Where our DFT code holds a lanthanide's 4f shell in the core, it uses pslibrary's PAW files with an added f projector. That projector was set by agreement with VASP, so a repeat in VASP isn't wholly independent. "}, "run_times": ["melt and quench of 2 cells with the learned potential PET-MAD, 64 runs (155 atoms): 2,363 to 4,359 s each on 4 vCPUs (AMD EPYC, Intel Xeon).", "r²SCAN relaxation in our DFT code, 127 runs (155 atoms): 109 to 729 s each on 16 vCPUs (AMD EPYC, Intel Xeon).", "HSE06 single point in our DFT code, 4 runs (155 atoms): 402 to 594 s each on 16 vCPUs (AMD EPYC)."]}